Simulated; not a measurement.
{"formula": "U2Co3Al9", "space_group": "Cmcm", "property": "orbital make-up of the electronic states", "method": {"name": "r²SCAN, with Löwdin's projections of the states", "program": "our DFT code", "known_error": "In our tests on 61 crystals, our DFT code and VASP agreed within 0.05 eV on a centre and 1 point on a share nine times in ten, but another choice of orbitals often changes a share by 10 to 60% of itself, and typically moves a centre by 0.1 eV, or by 0.3 for an early metal's d and 0.7 for a metal's p."}, "notes": ["Our DFT code projects the states on free atoms' orbitals, made orthogonal by Löwdin's method, and our own script averages over energy, so counts and shares are approximate.", "A shell's centre is the mean energy of the middle 80% of its filled states, over all its element's atoms, and its marks are the means around their 10% and 90% points. Its count includes its share of the bonds, so a formally empty shell has one too.", "Energies are from the Fermi level, and states are counted down to −12 eV, or −17 for U 6d and Al 3p. A shell may have gaps between its marks, so its centre is a mean and needn't be a level. Weight in a distant band can pull a mark far out, and the centre too.", "In reality the 5f states of U are much changed by spin–orbit coupling and by correlation, which are left out, so their figures are only a rough guide.", "Densities of states are of both spins, and are converged to about 5%, except beside narrow peaks and in dips. Those at the Fermi level are averaged over about 0.1 eV, so beside a steep edge they take in its tail.", "The rest of the states lies in shells that aren't named, such as most elements' outer s, or in no orbital, as between the atoms. Most metals' empty p shells aren't projected on, so their neighbours' counts and shares take in part of that weight.", "The d shell of U is wide enough to take in part of the neighbours' states, so its weight in the filled states and at the Fermi level can be too high.", "The remaining notes are on the crystal's structure and ground state.", "r²SCAN puts the magnetic metals Cr, Fe and Co too low in energy beside many of their compounds, so one that has been made can seem unstable, most of all where that element is among its competing phases.", "A partly filled 5f shell has several states in r²SCAN, and a calculation can end in one that is up to 0.1 eV per atom above the lowest, with another gap and another ranking of the magnetic orders. In our tests, r²SCAN's volumes for metals with moments on uranium ran from 4% too small to 7% too large.", "DFT can miss strong correlation in the 5f bands of uranium, so the real states at the Fermi level may be quite different.", "r²SCAN can give a metal moments that are too large, or that the real one lacks, and can choose the wrong order."], "caution": "The crystal's structure or ground state is in some doubt; see the notes after the results.", "structure": {"cell": {"a": 12.743, "b": 7.5, "c": 9.167}, "sites": [["U", "8g", 0.1595, 0.1687, 0.25], ["Co", "4a", 0, 0, 0], ["Co", "8e", 0.3276, 0, 0], ["Al", "4c", 0, 0.8715, 0.25], ["Al", "8f", 0, 0.3337, 0.0406], ["Al", "8g", 0.1064, 0.5519, 0.25], ["Al", "16h", 0.1679, 0.1681, 0.5714]], "relaxed_in": "r²SCAN", "starting_structure": "a calculated one from the Materials Project"}, "values": {"filled_shells": {"U 6d": {"electrons_per_atom": 3.4, "centre_eV": -2.74, "lower_mark_eV": -6.2, "upper_mark_eV": -0.6}, "U 5f": {"electrons_per_atom": 2.8, "centre_eV": -0.69, "lower_mark_eV": -2.1, "upper_mark_eV": -0.2}, "Co 3d": {"electrons_per_atom": 8.0, "centre_eV": -1.62, "lower_mark_eV": -3.1, "upper_mark_eV": -0.7}, "Al 3p": {"electrons_per_atom": 2.0, "centre_eV": -3.38, "lower_mark_eV": -7.5, "upper_mark_eV": -0.8}}, "states_at_the_fermi_level_per_eV_per_atom": 0.35, "mean_states_per_eV_per_atom_in_ranges_from_the_fermi_level": {"−1.5 to 0 eV": 1.12, "−0.3 to 0 eV": 0.57, "0 to 0.3 eV": 0.38, "0 to 1.5 eV": 0.77}, "shares_at_the_fermi_level_percent": {"U 5f": 54, "Co 3d": 19, "Al 3p": 13, "U 6d": 10, "the rest": 4}, "states_at_the_fermi_level_per_eV_per_atom_of_its_element": {"U 6d": 0.24, "U 5f": 1.31, "Co 3d": 0.31, "Al 3p": 0.07}}, "ground_state": {"method": "r²SCAN", "program": "our DFT code", "energy_above_hull_meV_per_atom": 21, "magnetic_order": "antiferromagnetic"}, "notes_on_the_results": {"notes": ["Within 1.5 eV of the Fermi level the density of states, per eV and atom and averaged over about 0.1 eV, is highest (1.68) at −1.35 eV. It stays above half of that from −2.03 to −0.68 eV, which reaches beyond those 1.5 eV. Within 1.5 eV of the Fermi level it is lowest (0.16) at +0.40 eV.", "The remaining notes are on the crystal's structure and ground state.", "The ground state's moments on uranium are the spins alone, without the orbital moments that spin–orbit coupling brings. The real moments on uranium, and their order, may be quite different, and in many such metals they vanish."]}, "run_times": {"this_property": ["Our DFT code, r²SCAN single point with density of states (56 atoms, 60 k-points, 378-point k-mesh for the density of states, spin-polarised): 5.8 min on 16 vCPUs (AMD EPYC)."]}}